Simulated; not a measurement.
{"formula": "Zr3Ni3Sb4", "space_group": "I-43d", "property": "Mössbauer parameters", "of": {"nucleus": "121Sb"}, "method": {"name": "r²SCAN", "program": "dft", "known_error": "In our tests its isomer shifts missed 16 measured ones by 0.5 mm/s on average, and its quadrupole couplings missed 83 measured ones of various elements, three of them Sb's, by 10% in the median."}, "notes": ["The parameters are for atoms at rest. Velocities are for the γ ray of 37.13 keV. The coupling is eQVzz, for the ground level's tabulated quadrupole moment Q of −543 mb (Stone, IAEA, INDC(NDS)-0833, 2021).", "The isomer shift is against InSb, from the density at the nucleus by a straight line that is fitted to the measured shifts of 16 sites. In our tests that line put InSb itself at +0.47 mm/s, and not at zero. How well it ranks similar crystals hasn't been tested.", "Spin–orbit coupling is left out, which can move the gradients at and beside Sb. In our tests it moved some heavy elements' by next to nothing, and Bi's in Bi₂Se₃ by over half."], "caution": "The crystal's structure or ground state is in some doubt; see the notes after the results.", "values": {"sites": {"Sb": {"isomer_shift_mm_per_s": 1.78, "quadrupole_coupling_mm_per_s": 4.34, "Vzz_1e21_V_per_m2": -9.89, "asymmetry": 0, "Vzz_axis": "along ⟨111⟩"}}}, "structure": {"cell": {"a": 9.093}, "sites": [["Zr", "12a", 0.375, 0, 0.25], ["Ni", "12b", 0.875, 0, 0.25], ["Sb", "16c", 0.0812, 0.0812, 0.0812]], "relaxed_in": "r²SCAN", "starting_structure": "a measured one from the Crystallography Open Database"}, "ground_state": {"method": "r²SCAN", "program": "dft", "energy_above_hull_meV_per_atom": 16, "magnetic_order": "none"}, "notes_on_the_results": {"notes": ["By Löwdin's projections, Sb's valence shell holds 1.57 s and 3.75 p electrons, of which the p orbital along the axis of Vzz holds 1.32 electrons, and the two across it 1.22 each on average. These counts move charge from anions to cations, so they compare only between sites with like neighbours, and to about 0.03 electron. In our tests an imbalance of under 0.2 electron followed the gradient poorly. In a few test crystals an s electron was worth about −19 mm/s of shift, and a p electron +1.", "The remaining notes are on the crystal's structure and ground state.", "Without spin–orbit coupling, a narrow gap in r²SCAN of a compound of Sb, Te, Hg or Tl can be too wide as well as too narrow."]}, "run_times": {"this_property": ["r²SCAN single point with electric field gradients (20 atoms, 5×5×5 k-mesh): 43 s on 4 vCPUs (Intel Xeon).", "r²SCAN single point (20 atoms, 5×5×5 k-mesh): 59 s on 4 vCPUs (Intel Xeon).", "Together these used 6.8 vCPU-minutes."]}}